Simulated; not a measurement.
{"formula": "ZnBe3Se4", "space_group": "P-43m", "property": "point defect", "of": {"defect": "Fe on Zn's site"}, "method": {"name": "HSE06 supercell at one k-point, with the atoms held where r²SCAN left them after a search in PBEsol, and corrected for its size", "program": "VASP 6.6.1, with our DFT code for the band gap and the permittivities, and pydefect 0.10.1 for the correction", "known_error": "Twelve levels of V to Ni in five semiconductors, none an oxide or halide, lay 0.2 eV too near the valence band on average and up to 0.75."}, "notes": ["VASP then ran HSE06 on four of the defect's structures and on the perfect cell, with the atoms held. Those are the states that were stable in r²SCAN or might become so, with any other spin that lay lowest in PBEsol but that neither of the two could hold, and the hybrid hasn't tested any other charge. The valence-band top is the perfect cell's highest level, moved by r²SCAN's step from its k-point to the true top, and the gap of 3.6 eV is HSE06's by our DFT code.", "Where Fe has a partly filled d or f shell, its levels are less sure, since its structures and spins come from semilocal functionals, and a hybrid too can misplace such a shell.", "An electron that might trap itself beside it wasn't sought. Only the nearest neighbours are listed, so longer bonds may be left out.", "The remaining notes are on the crystal's structure and ground state.", "The gap in r²SCAN is typically 20 to 30% too narrow, by our tests."], "caution": "Some of these results are doubtful; see the notes after them.", "values": {"host_band_gap_eV": 3.56, "stable_charges": [1, 0, -1], "transition_levels": [{"charges": "+1/0", "above_valence_band_eV": 0.36, "below_conduction_band_eV": 3.2}, {"charges": "0/-1", "above_valence_band_eV": 2.82, "below_conduction_band_eV": 0.73}]}, "structure": {"cell": {"a": 5.293}, "sites": [["Zn", "1a", 0, 0, 0], ["Be", "3c", 0, 0.5, 0.5], ["Se", "4e", 0.2618, 0.2618, 0.2618]], "relaxed_in": "r²SCAN", "starting_structure": "a calculated one, made by putting other elements into a structure from the Materials Project or the Crystallography Open Database and relaxing it with the learned potential PET-OMat"}, "ground_state": {"method": "r²SCAN", "program": "our DFT code", "energy_above_hull_meV_per_atom": 25, "magnetic_order": "none"}, "notes_on_the_results": {"notes": ["Charges from +2 to −2 were calculated, in a supercell of 64 atoms whose images lie 10.6 Å apart. There, at one mean-value k-point, away from Γ, VASP relaxed 25 defect structures with PBEsol, and then, with r²SCAN, the best at each charge that the defect held. A relaxation stops, often at its first step in the second functional, once it is predicted to gain under 4 meV more in the first or 8 meV in the second, and that gain is counted. One that runs out of steps may have up to 50 meV left. The size correction (after Kumagai and Oba) uses a static permittivity of 8.1.", "As the Fermi level rises through the gap, the defect's charge goes from +1 to 0, then −1. (+1/0) lies 0.36 eV above the valence-band top and 3.20 eV below the conduction-band bottom. (0/−1) lies 2.82 eV above the valence-band top and 0.73 eV below the conduction-band bottom.", "Counting from the valence-band top, the study from r²SCAN's energies, in the same gap, has (+1/0) at 0.83 eV; (0/−1) at 2.59 eV.", "At a charge of 0, with four unpaired electrons and 96% of the atoms' spin on one Fe, it has 4 Se at 2.43 Å, where Zn had 4 Se at 2.40 Å. At a charge of −1, with three unpaired electrons and 99% of the atoms' spin on one Fe, it has 4 Se at 2.41 Å, where Zn had 4 Se at 2.40 Å. At a charge of +1, with five unpaired electrons and 86% of the atoms' spin on one Fe, it has 4 Se at 2.40 Å, where Zn had 4 Se at 2.40 Å.", "In HSE06 some of the charge is in a band at a charge of +2, so that state is left out.", "HSE06 often makes so wide a gap too narrow, by a few tenths of an eV or, in the widest, by over 2 eV, so levels may lie further from one edge or both than is given, and one just inside the true gap may be missed."]}, "run_times": {"this_property": ["Our DFT code, r²SCAN single point (8 atoms, 54 k-points): 6 s on 4 vCPUs (AMD EPYC).", "Our DFT code, HSE06 single point (8 atoms, 32 k-points): 10 s on 16 vCPUs (AMD EPYC).", "Our DFT code, r²SCAN single point with band energies (8 atoms, 128 k-points, bands at 4 k-points): 9 s on 4 vCPUs (AMD EPYC).", "Our DFT code, r²SCAN DFPT Γ-point phonons, permittivity and Born charges with their ground state (8 atoms, 54 k-points, further k-points of its own for the field's response): 44 s on 4 vCPUs (AMD EPYC).", "pydefect, finite-size charge corrections, 29 runs: 2 to 3 s each on 4 vCPUs, summing to 85 s.", "Its runs, timed or not, include those on the perfect crystal, and the semilocal search for the defect's structures."]}}